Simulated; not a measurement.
{"formula": "Sm3Os4Ge13", "space_group": "Pm-3n", "property": "orbital make-up of the electronic states", "method": {"name": "r²SCAN, with Löwdin's projections of the states", "program": "our DFT code", "known_error": "In our tests on 61 crystals, our DFT code and VASP agreed within 0.05 eV on a centre and 1 point on a share nine times in ten, but another choice of orbitals often changes a share by 10 to 60% of itself, and typically moves a centre by 0.1 eV, or by 0.3 for an early metal's d and 0.7 for a metal's p."}, "notes": ["Our DFT code projects the states on free atoms' orbitals, made orthogonal by Löwdin's method, and our own script averages over energy, so counts and shares are approximate.", "A shell's centre is the mean energy of the middle 80% of its filled states, over all its element's atoms, and its marks are the means around their 10% and 90% points. Its count includes its share of the bonds, so a formally empty shell has one too.", "Energies are from the Fermi level, and states are counted down to −12 eV, or −17 for Sm 5d, Ge 4s and Ge 4p. A shell may have gaps between its marks, so its centre is a mean and needn't be a level. Weight in a distant band can pull a mark far out, and the centre too.", "Densities of states are of both spins, and are converged to about 5%, except beside narrow peaks and in dips. Those at the Fermi level are averaged over about 0.1 eV, so beside a steep edge they take in its tail.", "The rest of the states lies in shells that aren't named, such as most elements' outer s, or in no orbital, as between the atoms. Most metals' empty p shells aren't projected on, so their neighbours' counts and shares take in part of that weight.", "The d shell of Sm is wide enough to take in part of the neighbours' states, so its weight in the filled states and at the Fermi level can be too high.", "These states are calculated without spin–orbit coupling, which would split Os 5d.", "The remaining notes are on the crystal's structure and ground state.", "Sm is calculated as trivalent, with its 4f electrons held in the core, so their moment and levels are left out. Its PAW file is pslibrary's, regenerated with an added f projector that was set by agreement with VASP.", "The ground state's values with spin–orbit coupling are our DFT code's without it, plus the changes that VASP finds in r²SCAN, since our DFT code can't add it with our PAW files that hold 4f electrons in the core."], "values": {"filled_shells": {"Sm 5d": {"electrons_per_atom": 2.2, "centre_eV": -3.11, "lower_mark_eV": -8.7, "upper_mark_eV": -0.8}, "Os 5d": {"electrons_per_atom": 7.2, "centre_eV": -2.77, "lower_mark_eV": -5.6, "upper_mark_eV": -0.8}, "Ge 4s": {"electrons_per_atom": 1.5, "centre_eV": -8.51, "lower_mark_eV": -11.3, "upper_mark_eV": -3.6}, "Ge 4p": {"electrons_per_atom": 2.6, "centre_eV": -3.44, "lower_mark_eV": -8.2, "upper_mark_eV": -0.8}}, "states_at_the_fermi_level_per_eV_per_atom": 0.39, "mean_states_per_eV_per_atom_in_ranges_from_the_fermi_level": {"−1.5 to 0 eV": 0.59, "−0.3 to 0 eV": 0.39, "0 to 0.3 eV": 0.36, "0 to 1.5 eV": 0.29}, "shares_at_the_fermi_level_percent": {"Ge 4p": 48, "Os 5d": 30, "Sm 5d": 13, "Ge 4s": 5, "the rest": 5}, "states_at_the_fermi_level_per_eV_per_atom_of_its_element": {"Sm 5d": 0.33, "Os 5d": 0.57, "Ge 4s": 0.032, "Ge 4p": 0.28}}, "structure": {"cell": {"a": 9.08}, "sites": [["Sm", "6c", 0.25, 0, 0.5], ["Os", "8e", 0.25, 0.25, 0.25], ["Ge", "2a", 0, 0, 0], ["Ge", "24k", 0, 0.1443, 0.2929]], "relaxed_in": "r²SCAN", "starting_structure": "a calculated one from the Materials Project"}, "ground_state": {"method": "r²SCAN", "program": "our DFT code", "energy_above_hull_meV_per_atom": 43, "magnetic_order_without_4f_moments": "none"}, "notes_on_the_results": {"notes": ["Within 1.5 eV of the Fermi level the density of states, per eV and atom and averaged over about 0.1 eV, is highest (0.82) at −1.25 eV. Within 1.5 eV of the Fermi level it is lowest (0.20) at +1.15 eV."]}, "run_times": {"this_property": ["Our DFT code, r²SCAN single point with density of states (40 atoms, 4×4×4 k-mesh, 8×8×8 k-mesh for the density of states): 2.1 min on 16 vCPUs (Intel Xeon)."]}}